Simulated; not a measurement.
{"formula": "In2SiSeS2", "space_group": "C2/m", "property": "band gap under pressure", "method": {"name": "r²SCAN+rVV10, from cells of slightly less and more volume with the shape and atoms relaxed, at 0 K", "program": "dft", "known_error": "In our tests of r²SCAN on nine mostly stiff crystals without moments, the gap's dE/d ln V was on average 1.0 eV from the measured one and its dE/dP 7 meV per GPa, though a soft crystal's error per GPa can be many times that."}, "caution": "Some of these results are doubtful; see the notes after them.", "values": {"gap_slope_with_pressure_meV_per_GPa": -162, "gap_slope_with_log_volume_eV": 3.48, "least_direct_gap_slope_with_log_volume_eV": 3.42, "hydrostatic_bulk_modulus_GPa": 21.4}, "structure": {"cell": {"a": 12.191, "b": 6.581, "c": 9.12, "beta": 121.09}, "sites": [["In", "4i", 0.1176, 0, 0.4053], ["In", "4i", 0.2938, 0, 0.1717], ["Si", "4i", 0.3899, 0, 0.8285], ["Se", "4i", 0.4097, 0, 0.5965], ["S", "4g", 0, 0.2542, 0], ["S", "4i", 0.1981, 0, 0.7644]], "relaxed_in": "r²SCAN+rVV10", "starting_structure": "a calculated one from the Open Quantum Materials Database"}, "ground_state": {"method": "r²SCAN+rVV10", "program": "dft", "energy_above_hull_meV_per_atom": 132, "band_gap_eV": 1.09, "magnetic_order": "none"}, "notes_on_the_results": {"notes": ["With 2% less and more volume (steps of 0.02 in ln V), and the shape and atoms relaxed, the pressure changes by +0.46 and −0.40 GPa, which is a bulk modulus of 21.4 GPa. Each 1% of volume changes a by 0.42%, b by 0.37% and c by 0.29%, and the angles too.", "The r²SCAN+rVV10 gap changes by −68 meV when squeezed and by +72 meV when stretched, so dE/d ln V is 3.48 eV and dE/dP is −162.4 meV per GPa.", "The least direct gap changes by −66 meV when squeezed and by +71 meV when stretched, so its dE/d ln V is 3.42 eV and its dE/dP is −159.7 meV per GPa.", "A small strain leads to a lower energy, so the structure may be unstable, and these results are for it with its symmetry kept.", "The remaining notes are on the crystal's structure and ground state.", "At its size, the gap in r²SCAN+rVV10 is typically 20 to 40% too narrow, by our tests, and can be under half the real one."]}, "run_times": {"this_property": ["r²SCAN+rVV10 relaxation in a fixed cell, 9 runs (12 atoms, 120 k-points): from 17 s (3 steps) to 42 s (7 steps) on 16 vCPUs (Intel Xeon), summing to 4.0 min.", "r²SCAN+rVV10 single point with band energies, 3 runs (12 atoms, 36 k-points, bands at 52 k-points): 12 to 17 s each on 16 vCPUs (Intel Xeon), summing to 45 s.", "Together these used 75 vCPU-minutes."]}}